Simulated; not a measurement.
{"formula": "ZnIn2Te3S", "space_group": "P1", "property": "relaxed structure and formation energy", "method": {"name": "r²SCAN+rVV10", "program": "dft", "known_error": "On compounds with a large volume per atom in our tests, it missed measured formation enthalpies by 0.06 eV per atom and volumes by 1.7% on average. Its competing phases and elements may have used any of our builds. Put on one zero, their energies agreed within 0.13 meV per atom in nine of ten, but about one magnetic run in fifty ended in another state."}, "notes": ["A learned potential took the relaxation's first steps, and DFT finished it. No distortion of lower symmetry was looked for, except any that an order of spins or orbitals brings, so the crystal may be unstable against one.", "The values with spin–orbit coupling rest on a further run, with no atom moved. All the others leave it out.", "The hull is built from a list of measured and predicted phases of these elements, in the same method. Most of those were relaxed by a learned potential and then loosely by DFT, which in a few left the potential's cell as it was.", "A label such as In1 counts that element's sites, in the structure's order.", "The formation energy is relative to hcp Zn, fcc In, trigonal Te and orthorhombic S₈.", "Our list of phases has no other structure of this formula, so none was compared.", "The gap in r²SCAN+rVV10 is typically 20 to 30% too narrow, by our tests.", "With spin–orbit coupling a gap in r²SCAN+rVV10 is usually too narrow, so it needn't be nearer the real one than the gap without."], "structure": {"cell": {"a": 5.999, "b": 6.02, "c": 7.331, "alpha": 65.91, "beta": 65.92, "gamma": 89.04}, "sites": [["Zn", "1a", 0, 0, 0], ["In", "1a", 0.5282, 0.4681, 0.0057], ["In", "1a", 0.7731, 0.2366, 0.5255], ["Te", "1a", 0.1465, 0.055, 0.2764], ["Te", "1a", 0.3651, 0.8526, 0.7408], ["Te", "1a", 0.611, 0.6349, 0.2794], ["S", "1a", 0.9005, 0.3481, 0.7685]], "relaxed_in": "r²SCAN+rVV10", "before_relaxation": {"source": "a calculated one from the Open Quantum Materials Database", "space_group": "P1", "cell": {"a": 6.08, "b": 6.105, "c": 7.428, "alpha": 66.15, "beta": 66.03, "gamma": 88.58}, "sites": [["Zn", "1a", 0, 0, 0], ["In", "1a", 0.5265, 0.4697, 0.0052], ["In", "1a", 0.7702, 0.2366, 0.524], ["Te", "1a", 0.1505, 0.0588, 0.2736], ["Te", "1a", 0.367, 0.8546, 0.7374], ["Te", "1a", 0.6122, 0.6391, 0.2769], ["S", "1a", 0.8958, 0.3443, 0.7695]]}}, "values": {"formation_energy_eV_per_atom": -0.536, "energy_above_hull_meV_per_atom": 42, "cohesive_energy_eV_per_atom": 3.05, "band_gap_eV": 1.32, "gap_is_direct": true, "least_direct_gap_eV": 1.32, "density_g_per_cm3": 5.43, "volume_Å3_per_atom": 31.01, "magnetic_order": "none", "formation_energy_with_spin_orbit_eV_per_atom": -0.531, "band_gap_with_spin_orbit_eV": 1.12, "least_direct_gap_with_spin_orbit_eV": 1.12, "dimensions_of_bonding": 3, "is_polar": true, "nearest_neighbours_Å": {"Zn–S": 2.35, "In–S": 2.51, "Zn–Te": 2.65}, "neighbours": {"Zn": "1 S at 2.35 Å and 3 Te (1 at 2.65, 1 at 2.66 and 1 at 2.67 Å) [ZnSTe₃ tetrahedron, angles 102 to 117°]", "In1 and In2": "1 S at 2.51 to 2.52 Å and 3 Te at 2.79 to 2.81 Å [InSTe₃ tetrahedron, angles 102 to 117°]", "Te1, Te2 and Te3": "1 Zn at 2.65 to 2.67 Å and 2 In at 2.79 to 2.81 Å", "S": "1 Zn at 2.35 Å and 2 In at 2.51 and 2.52 Å"}, "shortest_distances_of_other_pairs_Å": {"Zn–In": 3.96}, "lowest_mixture_of_other_formulas": [{"formula": "In2Te3", "space_group": "Cc", "share_of_atoms": 0.714, "formation_energy_eV_per_atom": -0.42, "structure_is_from": "our own calculations"}, {"formula": "ZnS", "space_group": "F-43m", "share_of_atoms": 0.286, "formation_energy_eV_per_atom": -0.973, "structure_is_from": "the Materials Project"}], "energy_above_that_mixture_meV_per_atom": 42}, "notes_on_the_results": {"notes": ["Through its 3 Te and 1 S, Zn shares corners with 8 In. Through its 3 Te and 1 S, each In shares corners with 4 Zn and 4 In (In–S/Te–In 101 to 106°).", "No moments survive from a start with parallel spins.", "The band gap is direct, at Γ."]}, "run_times": {"relaxation_and_ground_state": ["The learned potential PET-MAD, first guess at the structure, which DFT may not use (7 atoms): 9 s on 4 vCPUs (Intel Xeon).", "r²SCAN+rVV10 single point, 2 runs (7 atoms): 10 s (36 k-points) and 20 s (45 k-points, spin-polarised) on 4 vCPUs (AMD EPYC).", "r²SCAN+rVV10 single point (7 atoms, 180 k-points): 13 s on 16 vCPUs (AMD EPYC).", "r²SCAN+rVV10 relaxation (7 atoms, 45 k-points, 5 steps): 11 s on 16 vCPUs (AMD EPYC).", "r²SCAN+rVV10 single point with band energies (7 atoms, 48 k-points, bands at 196 k-points): 14 s on 16 vCPUs (AMD EPYC).", "r²SCAN+rVV10 single point with band energies (7 atoms, 48 k-points, bands at 29 k-points): 17 s on 4 vCPUs (AMD EPYC).", "r²SCAN+rVV10+SOC single point with band energies, 2 runs (7 atoms, 36 k-points): 20 s (bands at 11 k-points) and 20 s (with a search for the band edges over many further k-points) on 16 vCPUs (AMD EPYC).", "Together these used 25 vCPU-minutes."]}}